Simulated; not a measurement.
{"material": "amorphous SiO₂/largely crystalline HfO₂ with an oxide layer of 75% Pa and 25% B", "family": "dipole layers between amorphous silica and largely crystalline hafnia", "design": {"dopant": "B", "codopant": "Pa", "share": 75}, "added_cations_1e14_per_cm2": {"B": 1.81, "Pa": 5.44}, "method": "Learned potentials made this structure. NEP89 quenched the two films, and PET-MAD relaxed them, and then, with every mass set to 25 u, melted the middle of the stack at 5000 K, held it at 3200 K for 4.5 ps, cooled it to 1400 K in 9 ps and then to 100 K, and relaxed it. r²SCAN at 500 eV (PAW, Γ point, dipole correction) then relaxed it for up to 12 steps, towards 0.12 eV/Å. Atoms tagged 0 stayed where the potentials put them, and those tagged 2 moved as one body. The undoped stacks' and crystalline oxides' values were calculated beforehand in the DFT code, with the same PAW files. A threshold shift is the vacuum step of a blank, which is the same stack with a layer of HfO₂, less this stack's.", "check_against_measurements": "This method missed its check: for six elements, differences between mean shifts were 0.32 V off, where 0.25 was allowed and predicting no change gives 0.44. That supports a large change's direction, and not its size. The other quantities are unchecked. No measured shift was compared for B. No measured shift was compared for Pa.", "limits": "There is no silicon channel, gate metal or fixed charge, and the layer was put at the interface by hand. The potentials have no explicit long-range electrostatics. PET-MAD's energies favour large dipoles more than r²SCAN's do, so it probably exaggerates differences between layers. The slab's free faces can set its gap. The melt's height is fixed by an assumed volume for each oxide, which the added thickness mostly repeats.", "note": "This is one small glass. Its step scatters from glass to glass by 0.6 to 1.2 V, depending on the layer, so only the mean of many is a prediction. A state's shares are as the DFT code divides it among the atoms, and another division would give other shares.", "zero_of_the_shifts": "The blank only adds HfO₂ to HfO₂, which should shift nothing, yet its vacuum step lies 0.26 ± 0.05 V from that of the stack with no layer, for an unknown cause. So the zero of these shifts is unsure by about that much, and those from the blank were mostly more negative than the measured ones. This layer's mean shift is negative from the blank and positive from the stack with no layer, so the calculation doesn't show which way it moves a threshold.", "threshold_shift_of_all_cells_V": {"mean": -0.244, "standard_error": 0.064, "cells": 126, "mean_from_the_stack_with_no_layer": 0.022}, "r2SCAN": {"vacuum_step_hafnia_less_silica_eV": -1.121, "slab_gap_eV": 2.822, "highest_filled_state_shares": {"Si": 0.0, "O": 0.95, "Hf": 0.04, "Pa": 0.0, "B": 0.0}, "lowest_empty_state_shares": {"Si": 0.0, "O": 0.11, "Hf": 0.01, "Pa": 0.87, "B": 0.0}, "threshold_shift_V": -0.484, "largest_force_left_eV_per_angstrom": 0.129, "dopants": {"B": {"effective_coordination_number": 2.97, "oxygen_bond_angstrom": 1.37, "share_of_its_oxygens_on_Si": 0.17, "share_of_its_oxygens_on_Hf": 0.5}, "Pa": {"effective_coordination_number": 5.83, "oxygen_bond_angstrom": 2.211, "share_of_its_oxygens_on_Si": 0.14, "share_of_its_oxygens_on_Hf": 0.64}}, "Si_O_Si_bridges": 45, "oxygens_on_one_Si": 6, "O_O_bonds": 0}, "structure_from_the_learned_potentials": {"cell_angstrom": [10.5, 10.5, 30.0], "elements": "Si Si O O Si O O Si O Si Si Si O O O O Si Si O O O O Si O O O O O Si O Si O O O O O Si O Si O Si O O O O O O O O O Si O Si Si Si Si O Si O O O O O Si Si O O O O O O Si O Hf O Hf O O O O O O O O O Hf O Hf Hf O O O O O O Hf Hf O Hf Hf O O O O O O Hf Hf O Hf Hf Hf O O Hf O Hf O O Hf O Hf O O Hf Hf O Hf O O O O O O Hf O O O O Hf O Hf O O O O Pa O O O O Pa O O Pa O B O B O Pa O Pa O O O O O Pa O", "tags": "01100001000110100010110101011010010101101011100000010111000111101101010122212111112121121221121211112112222111212221222222221211222111221122111111111111111111111111111111", "positions_angstrom": [[4.136, 7.156, 6.552], [8.334, 9.414, 12.797], [5.361, 1.138, 10.986], [8.192, 3.64, 8.87], [0.783, 10.255, 6.204], [3.46, 0.611, 9.236], [5.888, 6.121, 8.77], [3.977, 6.514, 11.814], [10.328, 5.417, 8.149], [1.398, 2.364, 6.697], [1.23, 7.497, 6.123], [6.643, 6.902, 13.419], [0.737, 8.441, 11.679], [1.045, 3.868, 6.273], [3.243, 2.71, 10.615], [9.166, 0.664, 9.069], [3.33, 0.616, 7.628], [4.938, 7.411, 9.167], [7.132, 8.308, 12.799], [4.761, 0.127, 7.089], [4.785, 3.893, 16.656], [5.252, 6.366, 12.788], [5.347, 4.935, 7.748], [3.069, 0.618, 12.082], [4.253, 4.158, 8.658], [1.398, 8.022, 15.295], [7.31, 9.97, 7.305], [3.605, 5.17, 11.039], [10.295, 9.175, 10.587], [4.71, 5.647, 6.433], [8.798, 3.295, 10.353], [0.608, 2.029, 8.078], [0.932, 1.259, 5.568], [0.717, 10.48, 10.109], [3.703, 7.352, 8.111], [5.701, 3.708, 10.832], [5.804, 9.42, 7.373], [6.292, 2.489, 13.118], [9.219, 5.068, 12.849], [8.168, 1.87, 6.923], [0.072, 1.325, 9.442], [9.794, 10.191, 6.8], [1.746, 2.091, 19.048], [7.736, 0.339, 13.202], [2.698, 10.324, 15.155], [0.265, 6.257, 5.68], [1.03, 7.616, 7.752], [5.348, 8.243, 6.305], [2.071, 10.156, 7.222], [5.714, 8.797, 8.877], [7.937, 3.423, 7.297], [10.275, 2.594, 10.394], [8.584, 0.428, 7.547], [3.738, 1.161, 10.728], [4.203, 3.937, 10.252], [1.086, 6.87, 11.802], [6.418, 3.913, 7.12], [10.377, 4.962, 6.586], [2.784, 7.264, 5.695], [4.424, 7.569, 10.675], [1.076, 6.295, 10.253], [8.878, 4.579, 11.324], [1.358, 10.344, 17.284], [0.256, 6.779, 8.917], [6.702, 1.205, 14.063], [8.925, 9.603, 11.311], [2.973, 2.084, 6.999], [9.836, 8.02, 9.496], [0.846, 8.879, 5.353], [9.494, 3.903, 13.932], [8.918, 4.305, 6.342], [6.303, 2.358, 11.494], [3.482, 0.304, 24.583], [10.101, 7.301, 23.12], [5.968, 2.052, 22.82], [8.393, 5.483, 20.548], [5.965, 5.551, 22.827], [4.506, 2.114, 18.859], [7.252, 3.712, 20.444], [0.038, 6.817, 17.062], [7.335, 7.294, 20.815], [2.792, 4.884, 15.799], [0.716, 9.05, 22.827], [5.323, 10.466, 16.906], [0.714, 5.552, 22.833], [3.542, 1.088, 13.981], [9.741, 5.561, 19.06], [2.188, 2.052, 24.212], [3.307, 2.07, 20.444], [8.73, 3.8, 24.588], [8.691, 2.057, 22.624], [9.731, 2.211, 19.098], [9.867, 0.306, 20.958], [3.444, 2.059, 22.628], [8.479, 8.667, 16.287], [10.101, 3.802, 23.117], [0.603, 3.81, 19.232], [7.545, 0.285, 19.923], [8.397, 2.048, 20.517], [3.201, 5.528, 20.474], [5.966, 9.051, 22.824], [8.209, 4.752, 16.425], [9.817, 3.857, 20.996], [3.442, 9.05, 22.631], [3.479, 3.801, 24.586], [8.688, 5.551, 22.631], [2.187, 5.55, 24.216], [3.417, 9.06, 20.591], [9.335, 0.503, 17.292], [8.604, 8.995, 20.456], [2.187, 9.05, 24.215], [0.41, 0.491, 19.014], [8.73, 0.304, 24.578], [8.728, 7.301, 24.59], [7.436, 9.05, 24.212], [9.874, 7.267, 20.967], [10.104, 0.302, 23.111], [6.289, 3.8, 24.638], [3.439, 5.551, 22.63], [7.438, 2.052, 24.208], [3.479, 7.301, 24.585], [4.854, 0.302, 23.113], [6.291, 0.303, 24.638], [1.039, 3.8, 24.644], [0.597, 7.17, 19.236], [7.436, 5.55, 24.215], [2.266, 7.976, 17.976], [2.046, 6.548, 16.512], [1.041, 0.302, 24.638], [1.038, 7.304, 24.647], [6.288, 7.302, 24.64], [3.541, 2.803, 14.913], [4.414, 0.334, 21.06], [10.133, 8.984, 19.059], [4.85, 3.801, 23.112], [8.69, 9.048, 22.63], [4.572, 5.65, 18.99], [4.638, 7.272, 21.007], [0.716, 2.053, 22.824], [4.851, 7.299, 23.114], [6.295, 7.045, 15.006], [5.897, 7.287, 19.336], [2.113, 7.337, 20.587], [7.502, 8.567, 18.694], [2.561, 6.865, 12.506], [5.98, 7.201, 17.211], [8.338, 6.708, 16.924], [7.803, 2.194, 10.987], [4.536, 3.778, 20.906], [0.016, 6.055, 12.705], [10.461, 1.195, 14.957], [7.317, 0.122, 17.569], [2.038, 3.884, 20.71], [9.525, 9.041, 13.822], [5.731, 3.761, 18.587], [4.025, 7.566, 15.935], [3.699, 3.853, 15.793], [7.226, 2.234, 18.108], [5.359, 7.25, 16.018], [5.33, 0.383, 14.239], [0.12, 9.669, 15.528], [0.245, 3.572, 17.056], [3.43, 9.559, 17.098], [7.441, 1.593, 15.452], [7.897, 5.888, 13.358], [1.833, 5.486, 18.685], [2.072, 10.326, 19.983], [4.594, 8.913, 18.939], [9.376, 2.839, 15.848], [7.173, 5.684, 18.801]]}, "structure_after_r2SCAN": {"cell_angstrom": [10.5, 10.5, 30.0], "elements": "Si Si O O Si O O Si O Si Si Si O O O O Si Si O O O O Si O O O O O Si O Si O O O O O Si O Si O Si O O O O O O O O O Si O Si Si Si Si O Si O O O O O Si Si O O O O O O Si O Hf O Hf O O O O O O O O O Hf O Hf Hf O O O O O O Hf Hf O Hf Hf O O O O O O Hf Hf O Hf Hf Hf O O Hf O Hf O O Hf O Hf O O Hf Hf O Hf O O O O O O Hf O O O O Hf O Hf O O O O Pa O O O O Pa O O Pa O B O B O Pa O Pa O O O O O Pa O", "tags": "01100001000110100010110101011010010101101011100000010111000111101101010122212111112121121221121211112112222111212221222222221211222111221122111111111111111111111111111111", "positions_angstrom": [[4.136, 7.156, 6.552], [8.156, 9.351, 12.748], [5.31, 1.145, 11.03], [8.192, 3.64, 8.87], [0.783, 10.255, 6.204], [3.46, 0.611, 9.236], [5.888, 6.121, 8.77], [3.924, 6.498, 11.788], [10.328, 5.417, 8.149], [1.398, 2.364, 6.697], [1.23, 7.497, 6.123], [6.578, 6.802, 13.353], [0.639, 8.428, 11.706], [1.045, 3.868, 6.273], [3.208, 2.71, 10.602], [9.166, 0.664, 9.069], [3.33, 0.616, 7.628], [4.938, 7.411, 9.167], [7.0, 8.203, 12.686], [4.761, 0.127, 7.089], [4.393, 3.626, 16.643], [5.186, 6.246, 12.759], [5.347, 4.935, 7.748], [2.924, 0.593, 12.012], [4.253, 4.158, 8.658], [1.215, 7.935, 15.533], [7.31, 9.97, 7.305], [3.522, 5.181, 10.986], [10.229, 9.171, 10.594], [4.71, 5.647, 6.433], [8.782, 3.284, 10.349], [0.608, 2.029, 8.078], [0.932, 1.259, 5.568], [0.679, 10.464, 10.132], [3.703, 7.352, 8.111], [5.65, 3.722, 10.877], [5.804, 9.42, 7.373], [6.246, 2.471, 13.156], [9.193, 5.048, 12.797], [8.168, 1.87, 6.923], [0.072, 1.318, 9.446], [9.794, 10.191, 6.8], [1.112, 1.871, 18.956], [7.43, 0.203, 13.203], [2.258, 10.314, 15.132], [0.265, 6.257, 5.68], [1.03, 7.616, 7.752], [5.348, 8.243, 6.305], [2.071, 10.156, 7.222], [5.714, 8.797, 8.877], [7.937, 3.423, 7.297], [10.255, 2.579, 10.403], [8.584, 0.428, 7.547], [3.696, 1.163, 10.726], [4.167, 3.941, 10.25], [1.044, 6.871, 11.809], [6.418, 3.913, 7.12], [10.377, 4.962, 6.586], [2.784, 7.264, 5.695], [4.423, 7.56, 10.678], [1.054, 6.303, 10.261], [8.881, 4.606, 11.262], [0.924, 9.962, 17.362], [0.256, 6.779, 8.917], [6.413, 1.11, 14.056], [8.845, 9.606, 11.314], [2.973, 2.084, 6.999], [9.811, 8.014, 9.489], [0.846, 8.879, 5.353], [9.437, 3.839, 13.84], [8.918, 4.305, 6.342], [6.258, 2.37, 11.526], [2.836, 0.052, 24.511], [9.456, 7.05, 23.048], [5.322, 1.8, 22.748], [7.762, 5.219, 20.488], [5.32, 5.299, 22.755], [3.801, 1.875, 18.812], [6.633, 3.466, 20.461], [-0.618, 6.772, 16.977], [6.68, 7.04, 20.729], [2.493, 4.813, 15.83], [0.071, 8.798, 22.756], [4.956, 10.074, 16.809], [0.069, 5.3, 22.761], [3.157, 1.035, 13.944], [9.091, 5.404, 18.956], [1.543, 1.801, 24.14], [2.628, 1.756, 20.385], [8.085, 3.549, 24.516], [8.046, 1.805, 22.552], [9.131, 1.98, 19.037], [9.22, 0.089, 20.885], [2.799, 1.807, 22.556], [7.988, 8.628, 16.206], [9.456, 3.55, 23.045], [-0.022, 3.575, 19.188], [6.951, -0.111, 19.836], [7.737, 1.745, 20.388], [2.59, 5.288, 20.433], [5.321, 8.799, 22.752], [7.899, 4.633, 16.187], [9.19, 3.651, 20.906], [2.797, 8.798, 22.559], [2.834, 3.549, 24.514], [8.043, 5.299, 22.56], [1.542, 5.298, 24.144], [2.858, 8.863, 20.504], [8.915, 0.251, 17.301], [7.983, 8.701, 20.411], [1.542, 8.798, 24.143], [-0.15, 0.266, 19.024], [8.085, 0.052, 24.506], [8.083, 7.05, 24.518], [6.791, 8.798, 24.14], [9.246, 6.993, 20.918], [9.459, 0.05, 23.039], [5.644, 3.548, 24.566], [2.794, 5.299, 22.558], [6.793, 1.801, 24.136], [2.834, 7.049, 24.513], [4.209, 0.05, 23.042], [5.646, 0.052, 24.566], [0.394, 3.548, 24.572], [-0.0, 6.964, 19.268], [6.791, 5.298, 24.143], [1.933, 7.52, 17.914], [1.308, 6.166, 16.606], [0.396, 0.051, 24.566], [0.393, 7.052, 24.576], [5.643, 7.05, 24.568], [3.167, 2.805, 14.746], [3.866, 0.076, 20.977], [9.592, 8.749, 19.059], [4.205, 3.549, 23.04], [8.045, 8.796, 22.558], [3.954, 5.387, 18.951], [4.01, 7.04, 20.929], [0.071, 1.802, 22.752], [4.206, 7.048, 23.042], [6.223, 6.918, 14.957], [5.231, 7.017, 19.237], [1.499, 7.118, 20.562], [7.011, 8.141, 18.542], [2.526, 6.889, 12.488], [5.396, 6.841, 17.06], [7.724, 6.495, 17.005], [7.766, 2.221, 11.023], [3.923, 3.532, 20.82], [-0.0, 6.027, 12.728], [10.034, 1.051, 15.053], [6.838, -0.165, 17.47], [1.417, 3.646, 20.641], [9.304, 8.96, 13.827], [5.114, 3.456, 18.678], [3.94, 7.705, 15.418], [3.356, 3.748, 15.747], [6.598, 1.893, 18.323], [5.105, 7.16, 15.778], [4.971, 0.42, 14.179], [-0.439, 9.433, 15.722], [-0.177, 3.524, 17.01], [2.935, 9.11, 16.765], [7.096, 1.405, 15.5], [7.857, 5.836, 13.3], [1.165, 5.268, 18.649], [1.461, 10.227, 20.158], [4.038, 8.658, 18.848], [9.041, 2.752, 15.69], [6.551, 5.373, 18.719]]}, "run_times": ["melt and quench of 2 cells with the learned potential PET-MAD, 64 runs (170 atoms): 2,174 to 5,826 s each on 4 vCPUs (AMD EPYC, Intel Xeon).", "r²SCAN relaxation, 128 runs (170 atoms): 224 to 2,794 s each on 16 vCPUs (AMD EPYC, Intel Xeon).", "HSE06 single point, 4 runs (170 atoms): 547 to 1,471 s each on 16 vCPUs (AMD EPYC, Intel Xeon)."]}